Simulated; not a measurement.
{"formula": "HfZrO4", "space_group": "P2_1", "property": "core-level binding energy in X-ray photoemission", "of": {"line": "Zr 3d5/2"}, "method": {"name": "HSE06 without the valence electrons' spin–orbit coupling, with a core electron taken out of one atom in a supercell of 48 atoms, and the valence electrons relaxed (ΔSCF)", "program": "dft", "known_error": "In our tests without moments, this calculation in HSE06 put 15 measured lines of elements past Ti too low by 0.4 to 2.8 eV, so only differences between one element's crystals should be set against measurements."}, "notes": ["The hole leaves the supercell charged. The DFT code adds 0.52 eV for its periodic images, with the electrons' permittivity of 4.8 to 5.0 that it gives in r²SCAN.", "Counted from the valence band's top, an energy tells as much of that top as of the atom's charge, and a spectrum that is counted from the Fermi level would lie higher.", "The energies are the calculation's own, with no measured line to set their scale. In the supercell, the DFT code's search for a lower state of the electrons was off. Satellites, vibrations and surfaces are left out.", "The remaining notes are on the crystal's structure and ground state.", "The gap in r²SCAN is typically 20 to 30% too narrow, by our tests."], "values": {"binding_energy_from_the_valence_band_top_eV": 178.13, "counted_from": "the valence band's top"}, "structure": {"cell": {"a": 5.051, "b": 5.078, "c": 5.267, "beta": 90.03}, "sites": [["Hf", "2a", 0.2324, 0, 0.032], ["Zr", "2a", 0.2341, 0.5011, 0.4687], ["O", "2a", 0.0367, 0.2498, 0.7327], ["O", "2a", 0.0386, 0.7501, 0.7709], ["O", "2a", 0.428, 0.1387, 0.3662], ["O", "2a", 0.4338, 0.6433, 0.133]], "relaxed_in": "r²SCAN", "starting_structure": "an ordered model of a disordered alloy, made by putting other elements into a structure from the Materials Project or the Crystallography Open Database and relaxing it with the learned potential PET-OMat"}, "ground_state": {"method": "r²SCAN", "program": "dft", "energy_above_hull_meV_per_atom": 19, "magnetic_order": "none"}, "notes_on_the_results": {"notes": ["The same calculation in plain r²SCAN gives 180.02 eV. Part of that difference is the core's own, and alike in all of the element's crystals."]}, "run_times": {"this_property": ["HSE06 single point (12 atoms, 32 k-points): 19 s on 16 vCPUs (AMD EPYC).", "r²SCAN DFPT permittivity and Born charges with their ground state (12 atoms, 90 k-points, 90-point k-mesh for the density and further k-points of its own for the field's response): 8 s on 16 vCPUs (AMD EPYC).", "pydefect, image-charge correction: 2 s on 4 vCPUs (AMD EPYC).", "HSE06 ΔSCF core-level binding energy from a ground state and a spin-polarised core-hole run (48 atoms, 2×2×2 k-mesh): 21 min on 16 vCPUs (AMD EPYC).", "r²SCAN single point (12 atoms, 32 k-points): 10 s on 4 vCPUs (AMD EPYC).", "r²SCAN ΔSCF core-level binding energy from a ground state and a spin-polarised core-hole run (48 atoms, 2×2×2 k-mesh): 42 s on 16 vCPUs (AMD EPYC).", "Together these used 5.9 vCPU-hours."]}}